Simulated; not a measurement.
{"formula": "ZnIn2GeO6", "space_group": "R3", "property": "spontaneous polarisation and its reversal", "method": {"name": "r²SCAN, by the Berry phase along a path from a relaxed non-polar structure, at 0 K", "program": "The DFT code, with our own scripts for that structure, the path, the branch and the barrier", "known_error": "In our tests on 22 ferroelectric phases, the polarisation at 0 K was typically 28% from the one measured at finite temperature and usually too high, by half or more in all five with barriers under 5 meV per atom. At worst it was 6.6 times the measured one in SrBi₂Ta₂O₉ and 3.5 times in Sn₂P₂S₆, or 1.9 and 2.3 times other published values, which we took up only after seeing those misses. No measurement tests the barrier or the field."}, "notes": ["The polarisation is the change from the reference, a non-polar structure halfway to the reversed crystal, on the one branch that the Berry phase follows over 7 points of a path from there to the crystal, which are interpolated and not relaxed. It is the charge that this route carries, and one that moves other atoms, or turns whole molecules, can give another size or the opposite sign.", "The reference was relaxed with its symmetry held, and is given with its own axes, origin and order of sites.", "The shifts of the crystal's sites run from the reference to the crystal, and are measured from the mean of the O atoms.", "The ideal field comes from the path's steepest slope of the energy against the polarisation, with the whole crystal turning over at once. Real crystals switch at far lower fields, by moving the walls between domains, if they don't break down first.", "Of four far references that were found, DFT was given only the two that a learned potential, PET-OMat, chose after relaxing each itself. No value here is the potential's.", "References were sought only in the crystal's primitive cell. An antipolar order that needs a larger cell wasn't tried, and could lie far lower, even below the crystal.", "The remaining notes are on the crystal's structure and ground state.", "The gap of an oxide of Zn, Cd, In or tetravalent Sn in r²SCAN is often half the real one."], "caution": "Some of these results are doubtful; see the notes after them.", "structure": {"cell": {"a": 5.274, "c": 13.934}, "sites": [["Zn", "3a", 0, 0, 0], ["In", "3a", 0, 0, 0.2237], ["In", "3a", 0, 0, 0.7317], ["Ge", "3a", 0, 0, 0.5191], ["O", "9b", 0.0188, 0.726, 0.6114], ["O", "9b", 0.0468, 0.34, 0.1192]], "relaxed_in": "r²SCAN", "starting_structure": "a calculated one from the Alexandria database"}, "values": {"spontaneous_polarisation_μC_per_cm2": 93.6, "switching_barrier_upper_bound_meV_per_atom": 93.0, "polar_well_depth_upper_bound_meV_per_atom": 61.7, "ideal_switching_field_upper_bound_MV_per_cm": 46.9, "its_components_along_the_axes_μC_per_cm2": {"c": -93.6}, "quanta_between_branches_μC_per_cm2": {"c": 200}, "shifts_along_the_polarisation_Å": {"Zn": 0.45, "In1": 1.21, "In2": 0.3, "Ge": 0.18, "O1": 0.08, "O2": -0.08}, "reference_band_gap_eV": 2.03, "reference_energy_above_the_crystal_meV_per_atom": 61.7, "reference_structure": {"space_group": "R-3", "cell": {"a": 5.343, "c": 13.427}, "sites": [["Zn", "3a", 0, 0, 0], ["In", "6c", 0, 0, 0.2784], ["Ge", "3b", 0, 0, 0.5], ["O", "18f", 0.033, 0.3995, 0.2515]]}}, "ground_state": {"method": "r²SCAN", "program": "dft", "energy_above_hull_meV_per_atom": 45, "magnetic_order": "none"}, "notes_on_the_results": {"notes": ["The path has a hump, 52% of the way from the crystal to the reference. It may be far smaller or absent on a better path, and another route could be easier. Without the hump, the barrier would be the reference's own height.", "The path has a gap at every point that was calculated.", "Another reference, in space group R32, lies 161 meV per atom above the crystal. Its unrelaxed path's barrier is 161 meV per atom. By that route the polarisation would be 106 μC/cm² along +c, since other atoms end in other places, and so more or less charge is carried across the crystal.", "The search went on to far references, which take a large shear, or a shift of over 1.2 Å for some atom or 0.56 Å as a root mean square. Their paths' values are printed only for comparison, since a real crystal may well not switch by so long a route.", "A far one, in space group P-1, lies 398 meV per atom above the crystal. Its unrelaxed path's barrier is 443 meV per atom, and it carries 106 μC/cm².", "A far one, in space group P-1, lies 370 meV per atom above the crystal. It gives no firm polarisation, since it has no gap, or one under 0.15 eV, in r²SCAN (whose gaps are usually too narrow). Followed across the little gap that is left, its path gives a polarisation of 106 μC/cm² along +c and a barrier of at most 417 meV per atom, which are too unsure to be given as values."]}, "run_times": {"this_property": ["r²SCAN relaxation, 2 runs (10 atoms): 17 s (98 k-points, 8 steps) and 18 s (108 k-points, 7 steps) on 4 vCPUs (Intel Xeon).", "r²SCAN relaxation, 4 runs (10 atoms): from 8 s to 25 s (both of those: 100 k-points, 11 steps) on 16 vCPUs, summing to 49 s.", "r²SCAN single point, 2 runs (10 atoms, 7×7×7 k-mesh): 13 to 14 s each on 4 vCPUs (Intel Xeon).", "r²SCAN single point, 2 runs (10 atoms): 9 s (7×7×7 k-mesh) and 10 s (378 k-points) on 16 vCPUs (AMD EPYC).", "r²SCAN single point with band energies, 7 runs (10 atoms): from 8 s (98 k-points, bands at 18 k-points) to 24 s (6×6×6 k-mesh, bands at 21 k-points) on 4 vCPUs (Intel Xeon), summing to 98 s.", "r²SCAN single point with band energies, 2 runs (10 atoms): 10 s (210 k-points, bands at 544 k-points) and 10 s (6×6×6 k-mesh, bands at 505 k-points) on 16 vCPUs (AMD EPYC).", "r²SCAN single point with Berry-phase polarisation, 11 runs (10 atoms): from 14 s (7×7×7 k-mesh) to 37 s (9×9×9 k-mesh) on 4 vCPUs (Intel Xeon), summing to 4.3 min.", "r²SCAN single point with Berry-phase polarisation, 21 runs (10 atoms, 9×9×9 k-mesh): 9 to 24 s each on 16 vCPUs, summing to 6.0 min.", "The learned potential PET-OMat, screening of polarisation-switching paths (10 atoms, 4 paths): 15 s on 4 vCPUs (Intel Xeon).", "Together these used 2.5 vCPU-hours."]}}